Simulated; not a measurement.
{"material": "amorphous Al₁O₁.₀₉N₀.₂₇ on 4H-SiC", "family": "amorphous insulators on GaN and silicon carbide", "design": {"channel": "4H-SiC", "host": "Al", "guest": "Al", "share": 0.4, "nitrogen": 0.2}, "what": "one cell of amorphous Al₁O₁.₀₉N₀.₂₇", "formula": "Al55N15O60", "method": "Quenched from the melt with the learned potential PET-MAD, which also gave the vibrations, and relaxed with its cell in r²SCAN (our DFT code). The gap with vibrations is from one snapshot, so its difference from the gap at rest is noisy. A gap is at Γ. It passes over one filled level for every 20 anions, and up to as many empty ones that are spread over fewer than ten atoms. Our DFT code is version 0.2.0, and VASP is version 6.6.1, in our patched build r10. PET-MAD gives forces in two ways, as the gradient of its energy and by a quicker direct prediction, which needn't agree with it. This cell was quenched with the gradient, and the glasses in the method's own check against measurements with the direct forces. The optical permittivity is from r²SCAN in VASP.", "check_against_measurements": {"summary": "Barriers for holes were compared with 18 photoemission values from three groups, mostly of simple oxides on GaN. A change of insulator within one group's values was 0.63 eV off, against 1.03 eV for predicting no change, but among the metal oxides alone it was hardly better than predicting no change. Barriers for electrons failed the same check (1.6 eV off, no better than no change), and oxynitrides, the interface's own dipole and the other properties are unchecked.", "properties": {"barrier for holes": {"bar": "missed, with an error in a change of 0.63 eV, where 0.5 was allowed and predicting no change gives 1.03", "least_change_taken_as_resolved": "0.65 eV"}}, "failed": {"barrier for electrons": "an error in a change of 1.63 eV, against a bar of 0.50 and 1.60 for predicting no change"}}, "known_limit": "Against 12 measured cases on GaN and SiC, ten of this method's conduction edges were within about 0.8 eV, as often high as low. MgO's was about 3 eV too low, and that of an oxide of Al and Ti 1.5 eV too high. So a change in the barrier for electrons between insulators was no better than predicting none.", "caveats": ["By our own rule, a cell is partly crystallised if its cations' strongest Bragg peak is over half a perfect crystal's. Glassy ones have 0.15 to 0.4 of it, and some lie between.", "The hybrid's gaps of these glasses can miss those of real films by about 2 eV either way. Silica's is 9.9 eV against a measured 8.9 (Afanas'ev and Stesmans, 2000), and MgO's barriers on GaN are 2.3 eV for holes and 0.1 for electrons, against a measured 1.2 and 2.8 (Supardan and colleagues, 2019)."], "quench_ps": 14.4, "partly_crystallised": false, "density_g_cm3": 2.881, "optical_permittivity_zz": 2.948, "gap_ev": {"r2scan": 3.783, "hse06": 4.657, "dielectric_dependent_pbe0": 6.165, "dielectric_dependent_pbe0_with_vibrations": 5.873}, "cations": {"Al": {"anions_around": 4.236, "median_bond_angstrom": 1.818}}, "largest_force_left_ev_angstrom": 0.031, "structure_from_learned_potential": {"lattice_angstrom": [[11.526, 0.0, 0.0], [0.0, 11.526, 0.0], [0.0, 0.0, 11.526]], "sites_fractional": [["O", 0.9684, 0.732, 0.9459], ["O", 0.73, 0.3147, 0.149], ["O", 0.2537, 0.4143, 0.9792], ["O", 0.3794, 0.5995, 0.1368], ["Al", 0.4137, 0.2771, 0.4054], ["O", 0.4795, 0.7548, 0.5147], ["O", 0.6508, 0.1868, 0.5728], ["Al", 0.9649, 0.6216, 0.071], ["O", 0.3762, 0.9435, 0.8493], ["Al", 0.1049, 0.6972, 0.8871], ["Al", 0.0825, 0.4654, 0.2454], ["Al", 0.6222, 0.9565, 0.0985], ["Al", 0.3841, 0.3342, 0.9447], ["Al", 0.9674, 0.5369, 0.4583], ["Al", 0.8485, 0.821, 0.0039], ["Al", 0.6695, 0.6153, 0.977], ["N", 0.5239, 0.3878, 0.003], ["O", 0.1114, 0.8084, 0.322], ["Al", 0.9673, 0.6916, 0.6632], ["Al", 0.743, 0.0492, 0.8998], ["O", 0.0771, 0.9678, 0.5269], ["O", 0.0337, 0.5278, 0.9304], ["O", 0.6258, 0.3156, 0.7564], ["O", 0.0666, 0.3147, 0.2793], ["Al", 0.3468, 0.7956, 0.5807], ["Al", 0.2293, 0.6219, 0.6713], ["O", 0.7669, 0.9164, 0.1214], ["Al", 0.4705, 0.0628, 0.8912], ["O", 0.0799, 0.0798, 0.3207], ["O", 0.6893, 0.6896, 0.5437], ["O", 0.4231, 0.3638, 0.7959], ["Al", 0.3571, 0.0184, 0.7109], ["O", 0.7219, 0.7442, 0.3026], ["O", 0.5, 0.5452, 0.6053], ["Al", 0.5787, 0.3783, 0.1493], ["Al", 0.1116, 0.2114, 0.4005], ["O", 0.853, 0.9396, 0.9018], ["Al", 0.6432, 0.1098, 0.4369], ["N", 0.8564, 0.3546, 0.8126], ["O", 0.945, 0.2015, 0.4362], ["Al", 0.2844, 0.3104, 0.2258], ["Al", 0.88, 0.958, 0.7493], ["O", 0.1596, 0.039, 0.9867], ["O", 0.6689, 0.4943, 0.2184], ["N", 0.6085, 0.971, 0.5203], ["O", 0.2477, 0.6554, 0.9373], ["Al", 0.4504, 0.7306, 0.087], ["O", 0.9519, 0.4986, 0.1714], ["Al", 0.5031, 0.6492, 0.7338], ["N", 0.3547, 0.7068, 0.7254], ["N", 0.7607, 0.0781, 0.7416], ["O", 0.7934, 0.3446, 0.5885], ["Al", 0.8257, 0.8346, 0.2452], ["O", 0.3782, 0.1748, 0.9558], ["Al", 0.1315, 0.3576, 0.6359], ["O", 0.0174, 0.0212, 0.7491], ["O", 0.6125, 0.1011, 0.1518], ["Al", 0.5576, 0.6275, 0.4841], ["N", 0.8029, 0.5378, 0.0112], ["N", 0.6018, 0.9828, 0.9401], ["Al", 0.8043, 0.4532, 0.1549], ["Al", 0.383, 0.9176, 0.2076], ["Al", 0.6222, 0.0585, 0.6555], ["O", 0.1367, 0.2147, 0.5617], ["O", 0.7854, 0.1629, 0.9895], ["O", 0.9009, 0.7491, 0.1411], ["O", 0.7502, 0.1263, 0.3286], ["Al", 0.1127, 0.0719, 0.6277], ["Al", 0.1072, 0.3841, 0.9214], ["O", 0.9125, 0.1493, 0.1835], ["N", 0.0024, 0.424, 0.568], ["Al", 0.8909, 0.3361, 0.4727], ["Al", 0.7491, 0.7038, 0.6924], ["N", 0.4511, 0.306, 0.2303], ["O", 0.9067, 0.9365, 0.3337], ["O", 0.717, 0.7577, 0.9364], ["Al", 0.2532, 0.5521, 0.0586], ["Al", 0.6355, 0.64, 0.2425], ["O", 0.3764, 0.0594, 0.1532], ["Al", 0.8821, 0.508, 0.8776], ["Al", 0.0585, 0.9396, 0.3821], ["Al", 0.6043, 0.8249, 0.5689], ["N", 0.8555, 0.5862, 0.7274], ["O", 0.1269, 0.3389, 0.7819], ["O", 0.8683, 0.8139, 0.6873], ["O", 0.1251, 0.6336, 0.1253], ["Al", 0.1394, 0.9898, 0.8485], ["O", 0.517, 0.6105, 0.3377], ["O", 0.5895, 0.6615, 0.0981], ["O", 0.3031, 0.8151, 0.1285], ["Al", 0.9056, 0.0963, 0.3285], ["Al", 0.7592, 0.1662, 0.1575], ["O", 0.9952, 0.6784, 0.5138], ["Al", 0.0459, 0.2236, 0.1489], ["Al", 0.8838, 0.4335, 0.6755], ["O", 0.0861, 0.5534, 0.3668], ["N", 0.4893, 0.1086, 0.7378], ["O", 0.2188, 0.0711, 0.7404], ["Al", 0.4916, 0.262, 0.6966], ["O", 0.429, 0.3042, 0.5632], ["Al", 0.3219, 0.7872, 0.8647], ["N", 0.6081, 0.7809, 0.7277], ["O", 0.2643, 0.2496, 0.3677], ["N", 0.4915, 0.1316, 0.3861], ["O", 0.2255, 0.7085, 0.5438], ["O", 0.2477, 0.4749, 0.6233], ["O", 0.1705, 0.8388, 0.8519], ["O", 0.5896, 0.5669, 0.8408], ["O", 0.3799, 0.4486, 0.4085], ["Al", 0.7472, 0.2456, 0.6945], ["Al", 0.1993, 0.7405, 0.2113], ["Al", 0.2705, 0.111, 0.0502], ["O", 0.2054, 0.2173, 0.1342], ["Al", 0.4429, 0.9902, 0.4569], ["N", 0.014, 0.296, 0.0146], ["O", 0.0955, 0.6542, 0.737], ["O", 0.3759, 0.9093, 0.3511], ["O", 0.515, 0.8638, 0.1512], ["O", 0.4638, 0.7604, 0.936], ["N", 0.3531, 0.9487, 0.5782], ["O", 0.2365, 0.4556, 0.2059], ["O", 0.2695, 0.6656, 0.3256], ["Al", 0.4849, 0.1487, 0.2262], ["Al", 0.1412, 0.6875, 0.4206], ["O", 0.8618, 0.4561, 0.3852], ["Al", 0.3849, 0.4508, 0.5607], ["Al", 0.3691, 0.5559, 0.2932], ["Al", 0.8866, 0.2656, 0.9371], ["Al", 0.5918, 0.8327, 0.8789], ["Al", 0.5655, 0.4145, 0.856]]}, "structure_after_r2scan": {"lattice_angstrom": [[11.442, -0.066, -0.154], [-0.066, 11.48, 0.011], [-0.154, 0.011, 11.647]], "sites_fractional": [["O", 0.9684, 0.7313, 0.9466], ["O", 0.7298, 0.3144, 0.1503], ["O", 0.2539, 0.4141, 0.9812], ["O", 0.3801, 0.6013, 0.1383], ["Al", 0.4176, 0.2779, 0.4059], ["O", 0.4758, 0.7527, 0.5149], ["O", 0.6497, 0.1873, 0.5756], ["Al", 0.9649, 0.6219, 0.0705], ["O", 0.3757, 0.9415, 0.8467], ["Al", 0.1019, 0.6933, 0.885], ["Al", 0.0844, 0.4673, 0.2455], ["Al", 0.6231, 0.9569, 0.0983], ["Al", 0.3828, 0.3338, 0.944], ["Al", 0.9666, 0.5368, 0.4573], ["Al", 0.8507, 0.8219, 0.0036], ["Al", 0.6677, 0.6156, 0.9788], ["N", 0.5249, 0.3874, 0.0024], ["O", 0.1124, 0.8085, 0.3212], ["Al", 0.9657, 0.6931, 0.6588], ["Al", 0.7434, 0.049, 0.9008], ["O", 0.0771, 0.9656, 0.5273], ["O", 0.0338, 0.5285, 0.9277], ["O", 0.6242, 0.3184, 0.7563], ["O", 0.0702, 0.3154, 0.2772], ["Al", 0.3463, 0.7946, 0.5823], ["Al", 0.2269, 0.62, 0.6702], ["O", 0.7693, 0.9176, 0.1197], ["Al", 0.469, 0.0629, 0.8912], ["O", 0.0818, 0.08, 0.3243], ["O", 0.6869, 0.6905, 0.5466], ["O", 0.4203, 0.3615, 0.7968], ["Al", 0.3569, 0.0166, 0.709], ["O", 0.7275, 0.744, 0.3012], ["O", 0.4991, 0.5453, 0.606], ["Al", 0.5778, 0.3779, 0.1494], ["Al", 0.114, 0.2131, 0.401], ["O", 0.855, 0.9408, 0.9024], ["Al", 0.6459, 0.1104, 0.4404], ["N", 0.8557, 0.3547, 0.8106], ["O", 0.9486, 0.2044, 0.4347], ["Al", 0.2837, 0.3091, 0.2273], ["Al", 0.8781, 0.9596, 0.7511], ["O", 0.1594, 0.0378, 0.9822], ["O", 0.6702, 0.4949, 0.2157], ["N", 0.6081, 0.9713, 0.5228], ["O", 0.2462, 0.6549, 0.938], ["Al", 0.4512, 0.7315, 0.087], ["O", 0.9518, 0.5003, 0.1722], ["Al", 0.5022, 0.6473, 0.733], ["N", 0.3538, 0.7058, 0.7259], ["N", 0.7607, 0.0798, 0.7447], ["O", 0.7942, 0.3433, 0.5886], ["Al", 0.8294, 0.8346, 0.242], ["O", 0.3766, 0.1738, 0.9553], ["Al", 0.1315, 0.3571, 0.6373], ["O", 0.0166, 0.0221, 0.7461], ["O", 0.6127, 0.1006, 0.1532], ["Al", 0.5547, 0.6268, 0.4845], ["N", 0.8026, 0.5365, 0.0087], ["N", 0.6016, 0.9825, 0.9407], ["Al", 0.804, 0.4538, 0.1522], ["Al", 0.3844, 0.9179, 0.2072], ["Al", 0.6203, 0.0596, 0.6572], ["O", 0.1389, 0.2158, 0.5623], ["O", 0.7831, 0.1644, 0.9905], ["O", 0.9036, 0.7503, 0.1392], ["O", 0.7515, 0.1251, 0.3327], ["Al", 0.111, 0.072, 0.6266], ["Al", 0.1061, 0.3841, 0.9201], ["O", 0.9126, 0.1491, 0.1849], ["N", 0.0023, 0.4255, 0.5693], ["Al", 0.8895, 0.3355, 0.4742], ["Al", 0.748, 0.7037, 0.6945], ["N", 0.4513, 0.3065, 0.2311], ["O", 0.9086, 0.9365, 0.3321], ["O", 0.7165, 0.7579, 0.9381], ["Al", 0.253, 0.5528, 0.0583], ["Al", 0.6371, 0.6397, 0.2434], ["O", 0.377, 0.0597, 0.1526], ["Al", 0.8796, 0.5095, 0.8758], ["Al", 0.0605, 0.9389, 0.3829], ["Al", 0.6023, 0.8247, 0.5708], ["N", 0.8548, 0.5862, 0.7262], ["O", 0.1265, 0.3402, 0.7821], ["O", 0.8678, 0.815, 0.6884], ["O", 0.1259, 0.6313, 0.1262], ["Al", 0.1403, 0.9885, 0.8448], ["O", 0.5197, 0.6106, 0.3374], ["O", 0.591, 0.6628, 0.0988], ["O", 0.3015, 0.8155, 0.1286], ["Al", 0.9074, 0.0967, 0.3293], ["Al", 0.7594, 0.1667, 0.1569], ["O", 0.9926, 0.6792, 0.5114], ["Al", 0.045, 0.2259, 0.1481], ["Al", 0.8854, 0.4345, 0.675], ["O", 0.0861, 0.5516, 0.3686], ["N", 0.4892, 0.1086, 0.7394], ["O", 0.2198, 0.0699, 0.7382], ["Al", 0.4883, 0.2622, 0.698], ["O", 0.4275, 0.3033, 0.5636], ["Al", 0.3204, 0.7852, 0.8636], ["N", 0.6072, 0.7807, 0.7286], ["O", 0.2664, 0.2495, 0.3683], ["N", 0.4936, 0.1327, 0.3864], ["O", 0.2247, 0.7059, 0.5433], ["O", 0.2478, 0.4734, 0.6222], ["O", 0.1684, 0.8369, 0.8488], ["O", 0.5879, 0.5667, 0.8419], ["O", 0.3836, 0.4497, 0.409], ["Al", 0.7464, 0.2493, 0.6974], ["Al", 0.1999, 0.741, 0.2121], ["Al", 0.2698, 0.1113, 0.0496], ["O", 0.2045, 0.2147, 0.1347], ["Al", 0.4433, 0.9906, 0.4569], ["N", 0.0131, 0.2979, 0.0139], ["O", 0.0942, 0.653, 0.7345], ["O", 0.3775, 0.9109, 0.3489], ["O", 0.5161, 0.8646, 0.1526], ["O", 0.4627, 0.7605, 0.9376], ["N", 0.3549, 0.9481, 0.5769], ["O", 0.2389, 0.4559, 0.2083], ["O", 0.2708, 0.665, 0.3257], ["Al", 0.4869, 0.149, 0.228], ["Al", 0.143, 0.687, 0.4182], ["O", 0.8598, 0.454, 0.3851], ["Al", 0.3832, 0.4495, 0.5593], ["Al", 0.369, 0.555, 0.2918], ["Al", 0.8832, 0.2672, 0.9366], ["Al", 0.5904, 0.832, 0.879], ["Al", 0.5647, 0.4133, 0.8572]]}, "run_times": ["r²SCAN and HSE06 on the channel's crystal in our DFT code (8 atoms): 8 s on 16 vCPUs (Intel Xeon).", "melt and quench of the insulator on the channel with PET-MAD, 10 runs (297 atoms): 1,316 to 2,734 s each on 16 vCPUs (AMD EPYC).", "r²SCAN relaxation of the stack in our DFT code, 10 runs (393 atoms): 137 to 563 s each on 16 vCPUs (AMD EPYC, Intel Xeon).", "melt, quench and vibrations of the glass with PET-MAD, on its energy's gradient, 6 runs (130 atoms): 3,386 to 4,934 s each on 4 vCPUs (Intel Xeon).", "r²SCAN relaxation of the glass in our DFT code, 6 runs (130 atoms): 61 to 313 s each on 16 vCPUs (AMD EPYC, Intel Xeon).", "levels of the glass in our DFT code, once with HSE06 and twice with dielectric-dependent PBE0, 6 runs (130 atoms): 132 to 241 s each on 16 vCPUs (AMD EPYC)."]}